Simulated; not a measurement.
{"formula": "SnN7H16Se3", "space_group": "P-1", "property": "Mössbauer parameters", "of": {"nucleus": "119Sn"}, "method": {"name": "r²SCAN+rVV10", "program": "dft", "known_error": "In our tests its isomer shifts missed 27 measured ones by 0.12 mm/s on average, and its splittings were typically a quarter off, and too large for tin(II)."}, "notes": ["The parameters are for atoms at rest. Velocities are for the γ ray of 23.87 keV. The splitting has the sign of eQVzz, for the excited level's tabulated quadrupole moment Q of −132 mb (Stone, IAEA, INDC(NDS)-0833, 2021).", "The isomer shift is against CaSnO₃ or SnO₂, from the density at the nucleus by a straight line that is fitted to the measured shifts of 27 sites. How well it ranks similar crystals hasn't been tested.", "Spin–orbit coupling is left out, which can move the gradients at and beside Sn. In our tests it moved some heavy elements' by next to nothing, and Bi's in Bi₂Se₃ by over half.", "Where the asymmetry is near 1, the signs and Vzz's axis say little.", "The remaining notes are on the crystal's structure and ground state.", "In a crystal of molecules, the gap in r²SCAN+rVV10 was typically 35 to 45% narrower than by G₀W₀ in our tests."], "values": {"sites": {"Sn": {"isomer_shift_mm_per_s": 1.56, "quadrupole_splitting_mm_per_s": 1.15, "Vzz_1e21_V_per_m2": -12.5, "asymmetry": 0.83, "Vzz_axis": "at 30° to its shortest bond (to Se)"}}}, "structure": {"cell": {"a": 6.579, "b": 9.456, "c": 9.695, "alpha": 93.82, "beta": 99.13, "gamma": 103.73}, "sites": [["Sn", "2i", 0.1971, 0.1152, 0.1269], ["N", "2i", 0.0359, 0.6221, 0.213], ["N", "2i", 0.0646, 0.5322, 0.8197], ["N", "2i", 0.068, 0.7503, 0.5322], ["N", "2i", 0.227, 0.6927, 0.6136], ["N", "2i", 0.3736, 0.2347, 0.6878], ["N", "2i", 0.3856, 0.4863, 0.4736], ["N", "2i", 0.4614, 0.7571, 0.193], ["H", "2i", 0.0313, 0.3234, 0.8624], ["H", "2i", -0.0039, 0.6549, 0.3052], ["H", "2i", 0.0027, 0.8046, 0.6013], ["H", "2i", 0.0321, 0.4234, 0.1276], ["H", "2i", 0.1475, 0.8308, 0.4801], ["H", "2i", 0.158, 0.6317, 0.6911], ["H", "2i", 0.2082, 0.5462, 0.8847], ["H", "2i", 0.2417, 0.1645, 0.7101], ["H", "2i", 0.2788, 0.6185, 0.5476], ["H", "2i", 0.3177, 0.3922, 0.5123], ["H", "2i", 0.3133, 0.6917, 0.209], ["H", "2i", 0.3595, 0.7744, 0.6603], ["H", "2i", 0.3665, 0.4599, 0.3674], ["H", "2i", 0.4132, 0.1789, 0.606], ["H", "2i", 0.438, 0.8588, 0.1751], ["H", "2i", 0.4957, 0.2884, 0.8956], ["Se", "2i", 0.2157, 0.9297, 0.921], ["Se", "2i", 0.3161, 0.0351, 0.3574], ["Se", "2i", 0.37, 0.3689, 0.0898]], "relaxed_in": "r²SCAN+rVV10", "starting_structure": "a measured one from the Crystallography Open Database"}, "ground_state": {"method": "r²SCAN+rVV10", "program": "dft", "energy_above_hull_meV_per_atom": 138, "magnetic_order": "none"}, "notes_on_the_results": {"notes": ["By Löwdin's projections, Sn's valence shell holds 1.25 s and 2.11 p electrons, of which the p orbital along the axis of Vzz holds 0.74 electrons, and the two across it 0.68 each on average. These counts move charge from anions to cations, so they compare only between sites with like neighbours, and to about 0.03 electron. In our tests an imbalance of under 0.2 electron followed the gradient poorly. In a few test crystals an s electron was worth about +3.6 mm/s of shift, and a p electron −0.4."]}, "run_times": {"this_property": ["r²SCAN+rVV10 single point with electric field gradients (54 atoms, 72 k-points): 13 s on 16 vCPUs (AMD EPYC).", "r²SCAN+rVV10 single point (54 atoms, 72 k-points): 34 s on 16 vCPUs (Intel Xeon).", "Together these used 13 vCPU-minutes."]}}